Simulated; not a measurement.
{"formula": "MgAu5Te", "space_group": "P4/mmm", "property": "plasma frequency and Fermi velocity", "method": {"name": "r²SCAN", "program": "The DFT code and BoltzTraP2 26.3.1", "known_error": "In our tests on 28 metals, its plasma frequencies missed the measured ones by 13% in the median and were mostly too high, most of all in the magnets Fe and FeSn, at 1.7 and 2.6 times the measured."}, "notes": ["BoltzTraP2 interpolated the bands from 918 irreducible k-points. The sums over the Fermi surface are at 300 K, without spin–orbit coupling. The plasma frequency is Drude's, unscreened. All electrons are taken to have one mean free path λ, which isn't calculated. Correlations that make electrons heavier are left out."], "values": {"plasma_frequency_eV": 6.47, "rms_fermi_velocity_1e5_m_per_s": 9.34, "resistivity_times_mean_free_path_1e-16_ohm_m2": 12.1, "lowest_plasma_frequency_eV": 6.11, "highest_plasma_frequency_eV": 7.14, "resistivity_times_mean_free_path_along_best_axis_1e-16_ohm_m2": 10.4, "resistivity_times_mean_free_path_along_worst_axis_1e-16_ohm_m2": 13.1}, "structure": {"cell": {"a": 4.088, "c": 8.377}, "sites": [["Mg", "1a", 0, 0, 0], ["Au", "1c", 0.5, 0.5, 0], ["Au", "4i", 0, 0.5, 0.243], ["Te", "1d", 0.5, 0.5, 0.5]], "relaxed_in": "r²SCAN", "starting_structure": "a calculated one from the Alexandria database"}, "ground_state": {"method": "r²SCAN", "program": "dft", "energy_above_hull_meV_per_atom": 130, "magnetic_order": "none"}, "notes_on_the_results": {"notes": ["The plasma frequency is 6.11 eV in the ab plane and 7.14 along c, with a root mean square of 6.47. On their own k-mesh, these sums have 0.37 states per eV and atom at the Fermi level.", "The resistivity times λ is 13.1 × 10⁻¹⁶ Ω m² in the ab plane and 10.4 along c, with a harmonic mean of 12.1."]}, "run_times": {"this_property": ["r²SCAN single point with band energies, 2 runs (7 atoms, 294 k-points): 13 s (bands at 65 k-points) and 19 s (bands at 147 k-points) on 4 vCPUs (AMD EPYC).", "r²SCAN single point with band energies, 5 runs (7 atoms, 294 k-points): from 9 s (bands at 360 k-points) to 15 s (bands at 918 k-points) on 16 vCPUs (AMD EPYC), summing to 60 s.", "BoltzTraP2, band interpolation and Boltzmann transport, 4 runs (7 atoms, 5 bands): from 12 s (360 irreducible k-points) to 18 s (918 irreducible k-points) on 4 vCPUs (AMD EPYC), summing to 61 s.", "Together these used 22 vCPU-minutes."]}}